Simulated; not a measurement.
{"formula": "SrLaGaO4", "space_group": "I4mm", "property": "point defect", "of": {"defect": "Sr vacancy"}, "method": {"name": "DD-RSH-CAM supercell at one k-point, with the atoms held where r²SCAN left them after a search in PBEsol, and corrected for its size", "program": "VASP 6.6.1, with our DFT code for the band gap and the permittivities, and pydefect 0.10.1 for the correction"}, "notes": ["Charges from +2 to −2 were calculated, in a supercell of 63 atoms whose images lie 10.3 Å apart. There, at one mean-value k-point, away from Γ, VASP relaxed 30 defect structures with PBEsol, and then, with r²SCAN, the best at each charge that the defect held. A relaxation stops, often at its first step in the second functional, once it is predicted to gain under 4 meV more in the first or 8 meV in the second, and that gain is counted. One that runs out of steps may have up to 50 meV left. The size correction (after Kumagai and Oba) uses a static permittivity of 21 to 29 by axis.", "At a charge of 0 or above, the vacancy's holes can bond the anions around it in many ways. So further starting structures brought those anions together, or moved one towards the empty site. The most promising new structures, if any, were also relaxed in r²SCAN, and count where it finds them clearly lower. A still lower one isn't ruled out. Much of the conduction-band bottom lies on La, whose 4f levels r²SCAN misplaces, so the defect's levels are less sure than usual.", "Only the nearest neighbours are listed, so longer bonds may be left out.", "In our tests on nine oxides of Zn, Cd or main-group metals, DD-RSH-CAM's gap was always wider than the measured one, by 0.7 eV on average. So this gap may be too wide, and levels may lie nearer one edge or both than is given.", "The remaining notes are on the crystal's structure and ground state.", "The gap in r²SCAN is typically 20 to 30% too narrow, by our tests."], "caution": "Some of these results are doubtful; see the notes after them.", "structure": {"cell": {"a": 3.849, "c": 12.575}, "sites": [["Sr", "2a", 0, 0, 0], ["La", "2a", 0, 0, 0.2836], ["Ga", "2a", 0, 0, 0.6353], ["O", "2a", 0, 0, 0.4739], ["O", "2a", 0, 0, 0.8068], ["O", "4b", 0, 0.5, 0.147]], "relaxed_in": "r²SCAN", "starting_structure": "a calculated one from the Materials Project"}, "values": {"host_band_gap_eV": 5.92, "stable_charges": null, "transition_levels": [{"charges": "+1/-1", "above_valence_band_eV": null, "below_conduction_band_eV": null}, {"charges": "-1/-2", "above_valence_band_eV": 2.38, "below_conduction_band_eV": 3.54}]}, "ground_state": {"method": "r²SCAN", "program": "our DFT code", "energy_above_hull_meV_per_atom": 0, "magnetic_order": "none"}, "notes_on_the_results": {"notes": ["VASP then ran DD-RSH-CAM on five of the defect's structures and on the perfect cell, with the atoms held. Those are the states that were stable in r²SCAN or might become so, and the hybrid hasn't tested any other charge. The valence-band top is the perfect cell's highest level, moved by r²SCAN's step from its k-point to the true top, and the gap of 5.9 eV is DD-RSH-CAM's by our DFT code. DD-RSH-CAM's share of exact exchange falls from 100% at short range to 24% at long range, which is the inverse of the crystal's electronic permittivity, and is half way between at 0.3 Å.", "At a charge of 0 it was run only without spin, between two states that have spin. So a lower state there may have been missed, and the level that skips it isn't settled.", "As the Fermi level rises through the gap, the defect's charge seems to go from +1 to −1, then −2. (+1/−1) isn't settled, and came out 1.99 eV above the valence-band top and 3.94 eV below the conduction-band bottom. It takes more than one electron at once, but there the charge 0 lies 0.06 eV higher, so near that a negative U isn't shown. (−1/−2) lies 2.38 eV above the valence-band top and 3.54 eV below the conduction-band bottom.", "Counting from the valence-band top, the study from r²SCAN's energies, in HSE06's gap of 4.8 eV, has (+1/−1) unsettled at 1.07 eV; (−1/−2) at 1.41 eV. That puts (−1/−2) 3.38 eV below HSE06's conduction-band bottom. That study's energy at a charge of −1 isn't plain r²SCAN's, whose self-interaction tends to spread a carrier. The trapped hole's energy is taken from its orbital, as calculated in the same structure without that carrier.", "At a charge of −2, its 9 nearest O (at first 2.43 to 2.74 Å away) move by up to 0.2 Å outwards. At a charge of −1, with one unpaired electron and 87% of the atoms' spin on one O, its 9 nearest O (at first 2.43 to 2.74 Å away) move by up to 0.2 Å outwards and 0.2 Å inwards. At a charge of +1, with one unpaired electron and 95% of the atoms' spin on two O, one O atom nearby moves 2.1 Å, and then has 1 O at 1.36 Å.", "At a charge of +1, DD-RSH-CAM leaves a force of 2.0 eV/Å, net of any in the perfect cell, on an atom, so that state might gain up to some tenths of an eV by relaxing. With self-interaction taken out, the study in r²SCAN traps a hole 1.41 eV from the valence-band top, at a charge of −1. Methods can differ by half an eV or more on such a carrier, even on one structure.", "The study in r²SCAN has these doubts, which the hybrid hasn't tested. With the Fermi level at the valence-band top, La on Sr's site and a distant vacancy of La together cost 0.5 eV less, so there this vacancy may turn into such a pair."], "on_the_method": {"known_error": "This sort of defect wasn't checked systematically, but donors' levels deeper than 0.1 eV were 0.4 eV from measured ones on average, and anion vacancies' 0.2 eV."}}, "run_times": {"this_property": ["Our DFT code, r²SCAN DFPT permittivity and Born charges with their ground state (7 atoms, 100 k-points, further k-points of its own for the field's response): 19 s on 4 vCPUs (AMD EPYC).", "Our DFT code, RPA@r²SCAN dielectric matrix at one q-point with its ground state (7 atoms, 9 k-points, 836 empty bands, 150 eV screening cutoff): 17 s on 4 vCPUs (Intel Xeon).", "Our DFT code, DD-RSH-CAM single point (7 atoms, 75 k-points): 23 s on 16 vCPUs (Intel Xeon).", "Our DFT code, DD-RSH-CAM's screened stand-in single point with band energies (7 atoms, 75 k-points, bands at 4 k-points): 34 s on 16 vCPUs (Intel Xeon).", "Our DFT code, r²SCAN single point (7 atoms, 100 k-points): 5 s on 4 vCPUs (Intel Xeon).", "Our DFT code, HSE06 single point with band energies (7 atoms, 75 k-points, bands at 4 k-points): 23 s on 16 vCPUs (Intel Xeon).", "Our DFT code, r²SCAN single point with band energies (7 atoms, 243 k-points, bands at 4 k-points): 5 s on 4 vCPUs (Intel Xeon).", "Our DFT code, r²SCAN DFPT Γ-point phonons, permittivity and Born charges with their ground state (7 atoms, 100 k-points, further k-points of its own for the field's response): 29 s on 4 vCPUs (AMD EPYC).", "pydefect, finite-size charge corrections, 35 runs: 2 to 5 s each on 4 vCPUs, summing to 96 s.", "Its runs, timed or not, include those on the perfect crystal, and the semilocal search for the defect's structures."]}}